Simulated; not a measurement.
{"formula": "K2Cu2IrO6", "space_group": "R-3m", "property": "Mössbauer parameters", "of": {"nucleus": "193Ir"}, "method": {"name": "r²SCAN", "program": "dft", "known_error": "These runs use the DFT code's usual PAW data, as the ground state did."}, "notes": ["The hyperfine field rests on the calculated magnetic order, leaves out its orbital and dipolar parts, which can be as large, and isn't given as a value. It has hardly been tested at this nucleus, and may be several times off.", "Spin–orbit coupling is left out, which can move the gradients at and beside Ir. In our tests it moved some heavy elements' by next to nothing, and Bi's in Bi₂Se₃ by over half.", "The gradients are those of the magnetic state, whose order, uneven filling of the orbitals or slight distortion can give a site a gradient or an asymmetry that the structure's symmetry forbids.", "The remaining notes are on the crystal's structure and ground state.", "r²SCAN+U can choose the wrong magnetic order, or give one to a crystal that really has none."], "caution": "The crystal's structure or ground state is in some doubt; see the notes after the results.", "values": {"sites": {"Ir": {"isomer_shift_mm_per_s": 0.83, "quadrupole_splitting_mm_per_s": -2.93, "Vzz_1e21_V_per_m2": -19.0, "asymmetry": 0, "Vzz_axis": "along c", "contact_hyperfine_field_T": null}}}, "structure": {"cell": {"a": 5.776, "c": 16.256}, "sites": [["K", "6c", 0, 0, 0.2125], ["Cu", "6c", 0, 0, 0.3986], ["Ir", "3a", 0, 0, 0], ["O", "18h", 0.1516, 0.8484, 0.071]], "relaxed_in": "r²SCAN+U (U = 3 eV on Cu)", "starting_structure": "a calculated one from the Alexandria database"}, "ground_state": {"method": "r²SCAN+U", "program": "dft", "energy_above_hull_meV_per_atom": 123, "magnetic_order": "antiferromagnetic"}, "notes_on_the_results": {"notes": ["The parameters are for atoms at rest. Velocities are for the γ ray of 73 keV. They are calculated without the U, on the structure and in the magnetic order that r²SCAN+U gave. The splitting has the sign of eQVzz, for the ground level's tabulated quadrupole moment Q of +751 mb (Stone, IAEA, INDC(NDS)-0833, 2021).", "At Ir the calculation gives a contact hyperfine field of zero.", "By Löwdin's projections in the DFT code, Ir's d orbitals hold 6.59 electrons, and dxy + dx²−y² − (dxz + dyz)/2 − dz² is −0.11, with z along the axis of Vzz. These counts move charge from anions to cations, so they compare only between sites with like neighbours, and to about 0.03 electron. A positive imbalance makes Vzz more positive, but uneven p orbitals, which aren't counted, often outweigh it.", "The isomer shift is against Ir metal, from the density at the nucleus by a straight line that is fitted to the measured shifts of 7 sites. So few sites make the known error itself unsure, and five of them are complex ions, which we calculated in salts of our own choice.", "The remaining notes are on the crystal's structure and ground state.", "The electrons with a U may settle in several states, and this is the lowest that a search found in this cell.", "The crystal comes out as a metal with its U, which suits insulators: a U favours moments, and an order of charges or orbitals that would open a gap can be missed.", "Spin–orbit coupling takes the ground state's density of states at the Fermi level from 0.36 to 0.49 per eV per atom."]}, "run_times": {"this_property": ["r²SCAN single point with electric field gradients (11 atoms, 11×11×11 k-mesh, spin-polarised): 2.0 min on 4 vCPUs (Intel Xeon).", "r²SCAN single point with electric field gradients on a coarser k-mesh as a check (11 atoms, 675 k-points, spin-polarised): 3.9 min on 4 vCPUs (Intel Xeon).", "r²SCAN single point (11 atoms, 4×4×4 k-mesh, spin-polarised): 30 s on 4 vCPUs (Intel Xeon).", "r²SCAN single point, 2 runs (11 atoms, 675 k-points, spin-polarised): 46 to 59 s each on 16 vCPUs (Intel Xeon).", "Together these used 54 vCPU-minutes."]}}